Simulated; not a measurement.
{"formula": "Ba2ZnSe3", "space_group": "Pnma", "property": "electric field gradients and quadrupole couplings", "method": {"name": "r²SCAN+rVV10", "program": "dft", "known_error": "In our tests on 74 crystals, 83 quadrupole couplings of various elements lay typically 10% from the measured ones, and within 25% four times in five, though small ones can be far off."}, "notes": ["The gradients are for atoms at rest. Vzz is the tensor's principal value of largest size. A coupling is the size of eQVzz/h, for the isotope's tabulated quadrupole moment Q (Stone, IAEA, INDC(NDS)-0833, 2021). A site's number counts its element's sites in the structure's order.", "The remaining notes are on the crystal's structure and ground state.", "The gap in r²SCAN+rVV10 is typically 20 to 30% too narrow, by our tests."], "values": {"sites": {"Ba1": {"Vzz_1e21_V_per_m2": -4.48, "asymmetry": 0.23, "isotope": "137Ba", "quadrupole_coupling_size_MHz": 25.6, "highest_NQR_line_MHz": 12.9}, "Ba2": {"Vzz_1e21_V_per_m2": -5.43, "asymmetry": 0.18, "isotope": "137Ba", "quadrupole_coupling_size_MHz": 31.0, "highest_NQR_line_MHz": 15.6}, "Zn": {"Vzz_1e21_V_per_m2": -2.62, "asymmetry": 0.0, "Vzz_axis": "at 31° to its shortest bond (to Se)", "isotope": "67Zn", "quadrupole_coupling_size_MHz": 7.74, "highest_NQR_line_MHz": 2.32}, "Se1": {"Vzz_1e21_V_per_m2": 14.5, "asymmetry": 0.11}, "Se2": {"Vzz_1e21_V_per_m2": 14.6, "asymmetry": 0.15}, "Se3": {"Vzz_1e21_V_per_m2": 17.8, "asymmetry": 0.76}}}, "structure": {"cell": {"a": 9.105, "b": 4.402, "c": 17.648}, "sites": [["Ba", "4c", 0.0816, 0.25, 0.2121], ["Ba", "4c", 0.2505, 0.25, 0.9562], ["Zn", "4c", 0.1372, 0.25, 0.6355], ["Se", "4c", 0.1823, 0.25, 0.7731], ["Se", "4c", 0.375, 0.25, 0.5708], ["Se", "4c", 0.4934, 0.25, 0.1017]], "relaxed_in": "r²SCAN+rVV10", "starting_structure": "a calculated one from the Materials Project"}, "ground_state": {"method": "r²SCAN+rVV10", "program": "dft", "energy_above_hull_meV_per_atom": 0, "magnetic_order": "none"}, "notes_on_the_results": {"notes": ["Among the atoms of Zn, Vzz lies along 2 different directions."]}, "run_times": {"this_property": ["r²SCAN+rVV10 single point with electric field gradients (24 atoms, 72 k-points): 25 s on 16 vCPUs (AMD EPYC)."]}}